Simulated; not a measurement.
{"formula": "BaZnOS", "space_group": "Cmcm", "property": "relaxed structure and ground state", "method": {"name": "r²SCAN", "program": "ABINIT 10.8.3", "in_general": "The crystal is relaxed with density functional theory in ABINIT, a plane-wave PAW code, using r²SCAN, a meta-GGA functional, with spin. DFT starts from a learned potential's guess (PET-MAD or PET-OMat) where that lies near the starting structure, and from the starting structure too where the guess goes far. A few collinear magnetic orders are tried wherever a moment survives, and the relaxation keeps the starting symmetry unless such an order lowers it. All this is at 0 K, for perfectly ordered crystals, without zero-point energy, spin–orbit coupling, a Hubbard U or long-range dispersion forces. ABINIT's PAW files are the JTH set, which was made with PBE.", "caveats": ["With this program's PAW files, the formation energies of some oxides, nitrides and fluorides lay 0.04 to 0.07 eV per atom from another program's in tests."]}, "structure": {"cell": {"a": 3.966, "b": 12.953, "c": 6.147}, "sites": [["Ba", "4c", 0, 0.392, 0.25], ["Zn", "4c", 0, 0.0965, 0.25], ["O", "4a", 0, 0, 0], ["S", "4c", 0, 0.6911, 0.25]], "relaxed_in": "r²SCAN", "starting_structure": "a measured one from the Crystallography Open Database", "before_relaxation": {"space_group": "Cmcm", "cell": {"a": 3.962, "b": 12.854, "c": 6.117}, "sites": [["Ba", "4c", 0, 0.3921, 0.25], ["Zn", "4c", 0, 0.0978, 0.25], ["O", "4a", 0, 0, 0], ["S", "4c", 0, 0.6939, 0.25]]}}, "values": {"volume_Å3_per_atom": 19.74, "density_g_per_cm3": 5.27, "formation_energy_eV_per_atom": -2.029, "band_gap_eV": 2.66, "least_direct_gap_eV": 2.9, "magnetic_order": "none"}, "measured": ["Measured at 240 K: a = 3.962 Å, b = 12.854 Å and c = 6.117 Å (Broadley et al., Inorganic Chemistry, 2005; COD 4310117). The relaxed volume is 1.4% larger. In the measured cell, the relaxed fractional coordinates put every atom within 0.04 Å of its measured place."], "notes_on_the_results": {"notes": ["Relaxed BaZnOS: space group Cmcm, 8 atoms in the primitive cell, 19.74 Å³ per atom, 5.27 g/cm³", "Neighbours: Ba has 4 O at 2.87 Å and 4 S (2 at 3.26 and 2 at 3.27 Å) [1 more S at 3.87 Å]. Zn has 2 O at 1.98 Å (102° apart) and 2 S at 2.33 Å [ZnO₂S₂ tetrahedron, angles 102 to 117°]. O has 2 Zn at 1.98 Å (180° apart) and 4 Ba at 2.87 Å. S has 2 Zn at 2.33 Å (117° apart) and 4 Ba (2 at 3.26 and 2 at 3.27 Å). The shortest Ba–Zn distance is 3.31 Å, Zn–Zn 3.96 Å and Ba–Ba 3.97 Å.", "Formation energy: −2.029 eV per atom, from bcc Ba (space group Im-3m), hcp Zn (space group P6_3/mmc), O₂ molecules and orthorhombic S₈ (space group Fddd).", "Magnetism: no moments survive from a start with parallel spins.", "Band gap (r²SCAN): 2.66 eV, indirect, from Γ to the zone-boundary point k = (0, 1, 0). The least direct gap is 2.90 eV, at Γ. Here k is in the reciprocal axes of the conventional cell."]}, "run_times": {"this_calculation": ["ABINIT, r²SCAN single point, 2 runs (8 atoms): 2.2 min (45 k-points, spin-polarised, light settings) and 2.8 min (144 k-points) on 16 vCPUs (Intel Xeon).", "The learned potential PET-OMat, finite-difference Hessian to precondition DFT's relaxation (8 atoms): 9 s on 4 vCPUs (AMD EPYC).", "ABINIT, r²SCAN relaxation (8 atoms, 45 k-points, 3 steps): 5.2 min on 16 vCPUs (Intel Xeon).", "ABINIT, r²SCAN single point with band energies (8 atoms, 60 k-points, bands at 91 k-points): 3.7 min on 16 vCPUs (AMD EPYC).", "Together these used 3.8 vCPU-hours."]}}